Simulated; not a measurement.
{"fragment": "TiCp(NH)", "formula": "TiC5H6N", "abbreviations": {"Cp": "cyclopentadienyl, C5H5"}, "face": "TiN(100)", "about": "Part of a network of reactions for the thermal atomic layer deposition of TiN on itself. The slab was cut from the crystal at rev-vdW-DF2's lattice (a = 4.230 Å), and is 6.4 Å thick, with its lowest 50% of atoms held and N and Ti outermost. In rev-vdW-DF2 it had the lowest surface energy of 6 endings with the film's own formula, of 6 low-index faces that aren't polar, each in its smallest cell. In rev-vdW-DF2's tests of this slab with Cl, CO and an adatom, a finer k-mesh than the energies' moved an energy of adsorption by up to 0.03 eV (1.4%), a wider cell (where the site was the same) by 0.010 eV (0.5%), and more held layers by 0.12 eV (6.2%), where the percentages are of those energies' mean size. Its low work function can bring the program's warning of density in the vacuum, but 7.5 Å more vacuum moved the energies of NH₃, NH₂ and Br by under 0.001 eV (0.1% of their binding). Vibrations are taken on a rigid slab, so by the reduced mass the stretch of a bond to one of its N, other than H's, can be a quarter or more too low.", "method": "Plane-wave PAW DFT. rev-vdW-DF2 made the structures and vibrations, from starts that learned potentials proposed, and r²SCAN+rVV10, optB88-vdW and RPBE are single points on those structures. optB88-vdW is close kin to rev-vdW-DF2, so their agreement shows little, and RPBE has no dispersion, so it binds large fragments too weakly. A star marks what is adsorbed. Each fragment is alone in its cell on a clean face, where a film that grows is crowded and rough. Energies are electronic, with no zero-point energy unless they say so. The slab is Ti48N48, with its lowest 48 atoms held, in a cell of 1.07 nm² by 25 Å, with a dipole correction. Its k-mesh is 2×2 shifted for structures and 3×3 for energies, which are extrapolated from a Gaussian smearing of 0.2 eV. Each energy had a search for lower electronic states. rev-vdW-DF2's also tested for a magnet, and the other methods have spin only where it found one. Free molecules and solids were relaxed in rev-vdW-DF2 too, in cells and meshes of their own, and each method has one cutoff for them and the slab. Atoms count as bonded within 1.22 times the sum of their covalent radii plus 0.1 Å, and hollows of different stacking aren't told apart. Wavenumbers are with the slab held still, so by the reduced mass the stretch of a bond to one of its atoms is too low, by up to about half where that atom is much the lighter.", "search": "The learned potential PET-MAD relaxed 112 starts, which were made by docking it at random sites. It then tried 96 changes to the lowest. Another learned potential relaxed 144 more starts. DFT relaxed 2 of the proposed structures.", "known_errors": ["Against 9 binding energies of H, O and small molecules on Ru, Rh and Ir, derived from measurements, the mean absolute error was 0.33 eV (29% of the mean size) in rev-vdW-DF2, 0.49 (43%) in r²SCAN+rVV10, 0.33 (29%) in optB88-vdW and 0.29 (25%) in RPBE. In rev-vdW-DF2, all of them were too strong. RPBE's error is mostly that of NH₃ and two alkanes, which it binds too weakly or not at all. In rev-vdW-DF2, 7 differences between them of over 0.2 eV (0.61 on average) were 25% off, and 100% had the right sign. So rev-vdW-DF2 missed our pass mark (0.2 eV and 25%, with differences under 50% off and 85% right in sign). Trends between faces are barely tested. No measured case had a halogen, a precursor or a large ligand, or was on Mo or a compound.", "In all 26 whole reactions that were checked against tabulated enthalpies (of metal halides, carbonyls and RuO₄), all four methods put the way from the gaseous precursor to the film too far uphill, by a mean 1.6 to 1.9 eV a molecule (47% to 57% of the mean size). Their spread doesn't show this error, and how it's shared among the steps is unknown.", "A random 75 early fragments were searched again, about three times as hard and from another seed. In rev-vdW-DF2 that found a state over 0.1 eV lower (3% of a mean formation energy) in 6 of them, by at most 0.8 eV. The larger ones among them had had about 50 to 65 starts on PET-MAD, where later ones have 112."], "formation_energy_eV": {"reaction": "Ti(solid) + 5 CH4(g) + NH3(g) → TiCp(NH)* + 8.5 H2(g)", "rev-vdW-DF2": 3.57, "r²SCAN+rVV10": 3.91, "optB88-vdW": 3.31, "RPBE": 5.32, "range": "2.01 eV, 50% of their mean size (0.60 eV without RPBE)", "signs": "agree"}, "in_rev-vdW-DF2": {"bonded": "Ti to 1 N and 4 Ti; N to 1 Ti", "bonds_to_the_slab_Å": {"Ti1–N(s)": [1.98], "Ti1–Ti(s)": [2.83, 3.06, 3.06, 3.13], "N12–Ti(s)": [2.05]}, "own_bonds_Å": {"Ti1–C2": 2.39, "Ti1–C4": 2.38, "C2–C4": 1.42, "Ti1–C6": 2.37, "C4–C6": 1.43, "Ti1–C8": 2.38, "C6–C8": 1.43, "Ti1–C10": 2.39, "C2–C10": 1.42, "C8–C10": 1.42, "Ti1–N12": 1.84}, "bader_charge_e": -0.12, "bader_charges_e": {"Ti1": 1.47, "C2": -0.13, "C4": -0.16, "C6": -0.23, "C8": -0.16, "C10": -0.13, "N12": -1.32}, "work_function_eV": {"clean": 3.17, "with_it": 3.38}, "d_band_centre_of_the_bonded_atoms_when_clean_eV": 0.79, "moment_of_the_cell_μB": 1.05, "largest_move_of_a_slab_atom_Å": 0.23, "wavenumbers_cm-1": "51 72 74 107 133 169 194 289 322 358 435 482 594 602 607 705 759 766 788 825 828 868 871 993 996 1040 1052 1111 1238 1345 1350 1412 1418 3047 3128 3134 3142 3152 3432", "structure_Å": "Ti1 0.00 0.00 2.01; C2 0.42 0.83 4.22; H3 -0.38 1.33 4.76; C4 1.34 1.45 3.34; H5 1.41 2.51 3.11; C6 2.19 0.43 2.81; H7 3.09 0.59 2.21; C8 1.77 -0.82 3.37; H9 2.23 -1.79 3.17; C10 0.68 -0.56 4.24; H11 0.12 -1.31 4.79; N12 -1.80 -0.37 2.11; H13 -2.59 -0.53 2.75; Ti(s) -2.02 -0.41 0.08; Ti(s) 0.54 -2.13 -0.11; Ti(s) 2.25 0.45 -0.11; Ti(s) -0.32 2.18 -0.11; N(s) 0.11 0.02 0.04"}, "run_times": ["a search for a fragment's poses with the learned potential PET-MAD (109 atoms): 591 s on 16 vCPUs (AMD EPYC).", "relaxations with a learned potential, and not DFT (109 atoms): 23 s on one shared H100.", "rev-vdW-DF2 relaxation of a slab, 3 runs (96 to 109 atoms): 72 to 885 s each on 16 vCPUs (AMD EPYC, Intel Xeon).", "rev-vdW-DF2 single point on a slab, with a search for lower electronic states, 2 runs (96 atoms): 53 to 339 s each on 16 vCPUs (AMD EPYC, Intel Xeon).", "r²SCAN+rVV10 single point on a slab, with a search for lower electronic states (96 atoms): 141 s on 16 vCPUs (AMD EPYC).", "optB88-vdW single point on a slab, with a search for lower electronic states (96 atoms): 53 s on 16 vCPUs (AMD EPYC).", "RPBE single point on a slab, with a search for lower electronic states (96 atoms): 125 s on 16 vCPUs (Intel Xeon).", "rev-vdW-DF2 single point on a slab, with a search for lower electronic states (109 atoms): 376 s on 32 vCPUs (Intel Xeon).", "rev-vdW-DF2 force constants of an adsorbate by finite differences in the DFT code, 3 runs (109 atoms): 1,296 to 2,102 s each on 16 vCPUs (AMD EPYC, Intel Xeon).", "r²SCAN+rVV10 single point on a slab, with a search for lower electronic states (109 atoms): 502 s on 32 vCPUs (Intel Xeon).", "optB88-vdW single point on a slab, with a search for lower electronic states (109 atoms): 250 s on 32 vCPUs (AMD EPYC).", "RPBE single point on a slab, with a search for lower electronic states (109 atoms): 230 s on 32 vCPUs (AMD EPYC)."]}